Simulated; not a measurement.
{"formula": "CuCrO2", "space_group": "R-3m", "property": "relaxed structure and ground state", "method": {"name": "PBE+U (U = 2.8 eV on Cr)", "program": "dft", "in_general": "The crystal is relaxed with density functional theory in a plane-wave PAW code, using PBE+U, with spin. That is PBE, a GGA functional, with Dudarev's U of 2.4 eV on V, 2.8 eV on Cr, 3.9 eV on Mn, 3.5 eV on Fe, 3.32 eV on Co, 6.2 eV on Ni, 4.38 eV on Mo and 6.2 eV on W. DFT starts from a learned potential's guess (PET-MAD or PET-OMat) where that lies near the starting structure, and from the starting structure too where the guess goes far. A few collinear magnetic orders are tried wherever a moment survives, and the relaxation keeps the starting symmetry unless such an order, or an order of the orbitals, lowers it. All this is at 0 K, for perfectly ordered crystals, without zero-point energy, spin–orbit coupling or long-range dispersion forces. Each U acts on the metal's d orbitals, made orthogonal to its neighbours' orbitals. The values are those that Wang et al. use (2021, Sci. Rep. 11, 15496), but we refitted V's, Cr's and Fe's to measured enthalpies, since theirs act on other orbitals and are too strong on these. With a U the d electrons can settle in several states, so the DFT code searches for the lowest within the cell. Where its orbitals have less symmetry than the crystal, the atoms are free to follow.", "caveats": ["The reference energies of O₂, F₂, Cl₂ and each metal with a U, and most values of U, were fitted to measured formation enthalpies, which may have included this crystal's."]}, "values": {"volume_Å3_per_atom": 11.37, "density_g_per_cm3": 5.39, "formation_energy_eV_per_atom": -1.737, "band_gap_eV": 1.7, "least_direct_gap_eV": 2.2, "magnetic_order": "antiferromagnetic", "net_spin_moment_μB_per_formula_unit": 0.0, "largest_atomic_spin_moment_μB": 2.51}, "structure": {"cell": {"a": 3.035, "c": 17.102}, "sites": [["Cu", "3a", 0, 0, 0], ["Cr", "3b", 0, 0, 0.5], ["O", "6c", 0, 0, 0.1083]], "relaxed_in": "PBE+U (U = 2.8 eV on Cr)", "starting_structure": "a measured one from the Crystallography Open Database", "before_relaxation": {"space_group": "R-3m", "cell": {"a": 2.973, "c": 17.1}, "sites": [["Cu", "3a", 0, 0, 0], ["Cr", "3b", 0, 0, 0.5], ["O", "6c", 0, 0, 0.1079]]}}, "measured": ["Measured at an unlisted temperature: a = 2.973 Å and c = 17.100 Å (Zeitschrift für Kristallographie 211, 482, 1996; COD 8104066). The relaxed volume is 4.2% larger. In the measured cell, the relaxed fractional coordinates put every atom within 0.01 Å of its measured place."], "notes_on_the_results": {"notes": ["Relaxed CuCrO₂: space group R-3m, 4 atoms in the primitive cell, 11.37 Å³ per atom, 5.39 g/cm³", "Neighbours: Cu has 2 O at 1.85 Å (180° apart). Cr has 6 O at 2.02 Å [CrO₆ octahedron, angles 82 to 98°]. O has 1 Cu at 1.85 Å and 3 Cr at 2.02 Å. The shortest Cu–Cu distance is 3.04 Å, Cr–Cr 3.04 Å and Cu–Cr 3.35 Å.", "Formation energy: −1.737 eV per atom, from fcc Cu (space group Fm-3m), Cr's fitted energy and O₂'s fitted energy.", "Magnetism: antiferromagnetic, with no net moment. Spins are parallel out to 5.26 Å, and opposed in all of the Cr–Cr pairs at 5.96 Å and in none at 6.07 Å. The spins form alternating (001) layers, 5.7 Å apart. The moments within atomic spheres, whose radii are about 0.4 of each atom's shortest bond and so grow with it, are Cr ±2.51, O ±0.04 μB.", "This is the lowest state found from ten collinear starts. On the structure relaxed from parallel spins, rougher runs with fewer k-points give the states these energies in meV per Cr, by the share of Cr–Cr pairs that are opposed: this order (none at 3.04 Å and all at 5.96 Å), −0.6; none at 3.04 Å and half at 5.96 Å, −0.3; parallel, 0; 1/3 at 3.04 Å and 1/3 at 5.96 Å, +2.0. With the full k-points, and relaxed only where that promised a gain, this state lies 0.6 meV per Cr below parallel spins. This order promised next to none, so its structure is the one to which the parallel start relaxed. The list leaves out further states, from +2.1 up.", "Occupations of the d shells' natural orbitals, out of 1 for each spin, with U = 2.8 eV on Cr: Cr, majority 0.99 × 3, 0.34 × 2 and minority 0.23 × 2, 0.08 × 2, 0.07.", "Band gap (PBE+U): 1.70 eV, indirect. The least direct gap is 2.20 eV. That is in the zone of the magnetic cell, which is twice as large as the crystal's primitive cell and folds its bands."]}, "run_times": {"this_calculation": ["PBE+U single point, 16 runs: from 2 s (4 atoms, 196 k-points, light settings) to 32 s (16 atoms, 64 k-points, spin-polarised, light settings) on 4 vCPUs, summing to 1.9 min.", "PBE+U single point (16 atoms, 216 k-points, spin-polarised): 20 s on 16 vCPUs (AMD EPYC).", "PBE+U relaxation (4 atoms, 256 k-points, spin-polarised, 6 steps): 26 s on 4 vCPUs (Intel Xeon).", "PBE+U relaxation (16 atoms, 60 k-points, spin-polarised, 7 steps): 28 s on 16 vCPUs (AMD EPYC).", "PBE+U single point with band energies, 3 runs (8 atoms, 432 k-points, spin-polarised): from 7 s (bands at 58 k-points) to 9 s (bands at 90 k-points) on 4 vCPUs (AMD EPYC), summing to 23 s.", "Together these used 23 vCPU-minutes."]}}